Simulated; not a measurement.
{"series": "Mo(CH3NCH2)(N(CH3)2)*, on the clean faces of conductors", "what_changes": "the face", "about": "These values are gathered from the members' own records, and the series may have further members that aren't given here. A pair of members is compared in the methods that have both. The methods disagree on it if two put it in opposite orders, each by more than any stated margin, and it's otherwise too close to tell if one is within that margin. Signs are counted likewise. A percentage is null where the mean size is within the margin. Agreement between methods doesn't show that they're right.", "quantities": [{"quantity": "the energy of Mo(solid) + 4 CH4(g) + 2 NH3(g) → Mo(CH3NCH2)(N(CH3)2)* + 5.5 H2(g), in eV", "methods_and_checks": ["Plane-wave PAW DFT. rev-vdW-DF2 made the structures and vibrations, from starts that learned potentials proposed, and r²SCAN+rVV10, optB88-vdW and RPBE are single points on those structures. optB88-vdW is close kin to rev-vdW-DF2, so their agreement shows little, and RPBE has no dispersion, so it binds large fragments too weakly. A star marks what is adsorbed. Each fragment is alone in its cell on a clean face, where a film that grows is crowded and rough. Energies are electronic, with no zero-point energy unless they say so. Against 9 binding energies of H, O and small molecules on Ru, Rh and Ir, derived from measurements, the mean absolute error was 0.33 eV (29% of the mean size) in rev-vdW-DF2, 0.49 (43%) in r²SCAN+rVV10, 0.33 (29%) in optB88-vdW and 0.29 (25%) in RPBE. In rev-vdW-DF2, all of them were too strong. RPBE's error is mostly that of NH₃ and two alkanes, which it binds too weakly or not at all. In rev-vdW-DF2, 7 differences between them of over 0.2 eV (0.61 on average) were 25% off, and 100% had the right sign. So rev-vdW-DF2 missed our pass mark (0.2 eV and 25%, with differences under 50% off and 85% right in sign). Trends between faces are barely tested. No measured case had a halogen, a precursor or a large ligand, or was on Mo or a compound. In all 26 whole reactions that were checked against tabulated enthalpies (of metal halides, carbonyls and RuO₄), all four methods put the way from the gaseous precursor to the film too far uphill, by a mean 1.6 to 1.9 eV a molecule (47% to 57% of the mean size). Their spread doesn't show this error, and how it's shared among the steps is unknown."], "members": [{"member": "Mo(110)", "rev-vdW-DF2": 1.69, "r²SCAN+rVV10": 2.0, "optB88-vdW": 1.56, "RPBE": 4.12}, {"member": "Mo(111)", "rev-vdW-DF2": 1.34, "r²SCAN+rVV10": 1.58, "optB88-vdW": 1.28, "RPBE": 3.56}, {"member": "Mo(321)", "rev-vdW-DF2": 1.23, "r²SCAN+rVV10": 1.51, "optB88-vdW": 1.11, "RPBE": 3.62}, {"member": "Mo₃Si(110)", "rev-vdW-DF2": 2.59, "r²SCAN+rVV10": 3.08, "optB88-vdW": 2.46, "RPBE": 4.81}, {"member": "Mo₅Si₃(110)", "rev-vdW-DF2": 2.84, "r²SCAN+rVV10": 3.3, "optB88-vdW": 2.7, "RPBE": 4.95}, {"member": "hexagonal MoSi₂(10-11)", "rev-vdW-DF2": 2.9, "r²SCAN+rVV10": 3.26, "optB88-vdW": 2.77, "RPBE": 4.81}, {"member": "tetragonal MoSi₂(110)", "rev-vdW-DF2": 2.7, "r²SCAN+rVV10": 3.21, "optB88-vdW": 2.57, "RPBE": 5.06}, {"member": "tetragonal MoSi₂(112)", "rev-vdW-DF2": 2.0, "r²SCAN+rVV10": 2.29, "optB88-vdW": 1.89, "RPBE": 4.01}, {"member": "β-Mo₂N(001)", "rev-vdW-DF2": 2.3, "r²SCAN+rVV10": 2.67, "optB88-vdW": 2.1, "RPBE": 4.89}], "agreement": {"margin": 0.05, "all methods but RPBE": {"on_each_member's_sign": {"agree": 9, "disagree": 0}, "on_each_pair's_order": {"agree": 34, "disagree": 0, "too_close_to_tell": 2}}, "all methods": {"on_each_member's_sign": {"agree": 9, "disagree": 0}, "on_each_pair's_order": {"agree": 28, "disagree": 7, "too_close_to_tell": 1}}, "r²SCAN+rVV10 against rev-vdW-DF2": {"on_each_member's_sign": {"agree": 9, "disagree": 0}, "on_each_pair's_order": {"agree": 34, "disagree": 0, "too_close_to_tell": 2}, "mean_difference": 0.368, "mean_absolute_difference_as_percent_of_the_mean_size": 16.9, "mean_absolute_difference_in_changes_between_members_as_percent_of_their_mean_size": 15.3}, "optB88-vdW against rev-vdW-DF2": {"on_each_member's_sign": {"agree": 9, "disagree": 0}, "on_each_pair's_order": {"agree": 36, "disagree": 0}, "mean_difference": -0.128, "mean_absolute_difference_as_percent_of_the_mean_size": 5.9, "mean_absolute_difference_in_changes_between_members_as_percent_of_their_mean_size": 4.9}, "RPBE against rev-vdW-DF2": {"on_each_member's_sign": {"agree": 9, "disagree": 0}, "on_each_pair's_order": {"agree": 28, "disagree": 7, "too_close_to_tell": 1}, "mean_difference": 2.25, "mean_absolute_difference_as_percent_of_the_mean_size": 103.3, "mean_absolute_difference_in_changes_between_members_as_percent_of_their_mean_size": 33.9}}}]}